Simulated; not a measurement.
{"formula": "Na2BaAg2Sb2", "space_group": "R-3m", "property": "orbital make-up of the electronic states", "method": {"name": "r²SCAN+rVV10, with Löwdin's projections of the states", "program": "our DFT code", "known_error": "In our tests on 61 crystals, our DFT code and VASP agreed within 0.05 eV on a centre and 1 point on a share nine times in ten, but another choice of orbitals often changes a share by 10 to 60% of itself, and typically moves a centre by 0.1 eV, or by 0.3 for an early metal's d and 0.7 for a metal's p."}, "notes": ["Our DFT code projects the states on free atoms' orbitals, made orthogonal by Löwdin's method, and our own script averages over energy, so counts and shares are approximate.", "A shell's centre is the mean energy of the middle 80% of its filled states, over all its element's atoms, and its marks are the means around their 10% and 90% points. Its count includes its share of the bonds, so a formally empty shell has one too.", "Energies are from the valence-band top, and states are counted down to −12 eV, or −17 for Ba 5p, Sb 5s and Sb 5p. A shell may have gaps between its marks, so its centre is a mean and needn't be a level. Weight in a distant band can pull a mark far out, and the centre too.", "The shares of the highest filled and the lowest empty state are means over any states that are degenerate with them. Those within 0.3 eV can differ, since a flatter band nearby can outweigh that state.", "The rest of the states lies in shells that aren't named, such as most elements' outer s, or in no orbital, as between the atoms. Most metals' empty p shells aren't projected on, so their neighbours' counts and shares take in part of that weight.", "The empty d shell of Ba is projected on for the shares, and not for the counts.", "The d shell of Ba is wide enough to take in part of the neighbours' states, so its weight in the filled states can be too high.", "These states are calculated without spin–orbit coupling, which would split Ba 5p and Sb 5p, and could mix or swap the make-up of the band edges."], "caution": "The crystal's structure or ground state is in some doubt; see the notes after the results.", "structure": {"cell": {"a": 4.862, "c": 28.078}, "sites": [["Na", "6c", 0, 0, 0.137], ["Ba", "3a", 0, 0, 0], ["Ag", "6c", 0, 0, 0.4186], ["Sb", "6c", 0, 0, 0.2523]], "relaxed_in": "r²SCAN+rVV10", "starting_structure": "a calculated one from the Alexandria database"}, "values": {"filled_shells": {"Ba 5p": {"electrons_per_atom": 6.0, "centre_eV": -14.07, "lower_mark_eV": -14.2, "upper_mark_eV": -13.8}, "Ag 4d": {"electrons_per_atom": 9.9, "centre_eV": -5.01, "lower_mark_eV": -5.4, "upper_mark_eV": -4.3}, "Sb 5s": {"electrons_per_atom": 1.7, "centre_eV": -9.47, "lower_mark_eV": -9.8, "upper_mark_eV": -6.3}, "Sb 5p": {"electrons_per_atom": 4.6, "centre_eV": -2.33, "lower_mark_eV": -5.0, "upper_mark_eV": -1.1}}, "shares_within_0.3_eV_of_the_valence_band_top_percent": {"Sb 5p": 77, "Ag 4d": 12, "Ba 5d": 4, "the rest": 7}, "shares_within_0.3_eV_of_the_conduction_band_bottom_percent": {"Ba 5d": 56, "Sb 5p": 4, "Ag 4d": 1, "the rest": 39}, "shares_of_the_highest_filled_state_percent": {"Sb 5p": 81, "Ag 4d": 13, "the rest": 6}, "shares_of_the_lowest_empty_state_percent": {"Ba 5d": 59, "Ag 4d": 1, "Sb 5p": 1, "the rest": 39}}, "ground_state": {"method": "r²SCAN+rVV10", "program": "our DFT code", "energy_above_hull_meV_per_atom": 5, "magnetic_order": "none"}, "notes_on_the_results": {"notes": ["The highest energy at which Ba 5p holds most of the states is −13.92 eV, and the next band begins 3.75 eV above that.", "The remaining notes are on the crystal's structure and ground state.", "In r²SCAN+rVV10, a gap as narrow as this crystal's is often half the real one, or less."]}, "run_times": {"this_property": ["Our DFT code, r²SCAN+rVV10 single point with density of states, 2 runs (7 atoms, 9×9×9 k-mesh, 13×13×13 k-mesh for the density of states): 40 to 46 s each on 16 vCPUs (Intel Xeon).", "Of these, the runs added for the analysis of the shells (methods run: r²SCAN+rVV10) used 12 vCPU-minutes.", "Of these, the runs added for the analysis of the band edges (methods run: r²SCAN+rVV10) used 11 vCPU-minutes.", "A calculation may also rest on runs that weren't added for it."]}}